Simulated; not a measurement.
{"formula": "Y6Pt2N", "space_group": "P2_1/c", "property": "electric field gradients and quadrupole couplings", "method": {"name": "r²SCAN", "program": "dft", "known_error": "In our tests on 74 crystals, 83 quadrupole couplings of various elements lay typically 10% from the measured ones, and within 25% four times in five, though small ones can be far off."}, "notes": ["The gradients are for atoms at rest. Vzz is the tensor's principal value of largest size. A coupling is the size of eQVzz/h, for the isotope's tabulated quadrupole moment Q (Stone, IAEA, INDC(NDS)-0833, 2021). A site's number counts its element's sites in the structure's order.", "Spin–orbit coupling is left out, which can move the gradients at and beside Pt. In our tests it moved some heavy elements' by next to nothing, and Bi's in Bi₂Se₃ by over half."], "caution": "Some of these results are doubtful; see the notes after them.", "values": {"sites": {"Y1": {"Vzz_1e21_V_per_m2": 7.52, "asymmetry": 0.43}, "Y2": {"Vzz_1e21_V_per_m2": 7.38, "asymmetry": 0.41}, "Y3": {"Vzz_1e21_V_per_m2": 6.53, "asymmetry": 0.4}, "Pt": {"Vzz_1e21_V_per_m2": null}, "N": {"Vzz_1e21_V_per_m2": -0.74, "asymmetry": 0.86, "Vzz_axis": "at 50° to its shortest bond (to Y)", "isotope": "14N", "quadrupole_coupling_size_MHz": 0.367, "highest_NQR_line_MHz": 0.354}}}, "structure": {"cell": {"a": 6.522, "b": 6.978, "c": 11.433, "beta": 123.54}, "sites": [["Y", "4e", 0.1282, 0.0334, 0.241], ["Y", "4e", 0.2403, 0.6989, 0.0587], ["Y", "4e", 0.3589, 0.1818, 0.056], ["Pt", "4e", 0.2898, 0.088, 0.7548], ["N", "2a", 0, 0, 0]], "relaxed_in": "r²SCAN", "starting_structure": "a calculated one from the Alexandria database"}, "ground_state": {"method": "r²SCAN", "program": "dft", "energy_above_hull_meV_per_atom": 24, "magnetic_order": "none"}, "notes_on_the_results": {"notes": ["In 10²¹ V/m², Vzz comes out as +18.9 (asymmetry 0.48) at Pt. That isn't given as a value, since it's what is left of large parts that cancel, on which our codes have disagreed.", "By Löwdin's projections, N's p orbital along the axis of Vzz holds 1.44 electrons, and the two across it 1.43 each on average. These counts move charge from anions to cations, so they compare only between sites with like neighbours, and to about 0.03 electron. In our tests an imbalance of under 0.2 electron followed the gradient poorly.", "At Y1, Y2 and Y3, a coarser mesh of k-points may change the gradient by up to a quarter, or by 0.04 × 10²¹ V/m² where it is small.", "Where the asymmetry is near 1, Vzz's sign and axis say little."]}, "run_times": {"this_property": ["r²SCAN single point with electric field gradients, 2 runs (18 atoms): 17 s (224 k-points) and 39 s (480 k-points) on 16 vCPUs (AMD EPYC).", "r²SCAN single point (18 atoms, 224 k-points): 31 s on 16 vCPUs (AMD EPYC).", "Together these used 23 vCPU-minutes."]}}